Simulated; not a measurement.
{"formula": "CaAsP", "space_group": "Pm", "property": "phonon spectrum", "method": {"name": "harmonic phonons by finite displacements in r²SCAN", "program": "The DFT code for the forces and phonopy 4.13 for the interpolation, with our own scripts for the force constants and sums", "known_error": "In our tests on crystals that r²SCAN makes metals without moments, the entropy at 298 K was typically 2% from the measured one and at worst 13% too low (13 crystals), the highest optical frequency at Γ, without any longitudinal shift, typically 4% and at worst 14% (14), and the zone's boundary wasn't tested."}, "notes": ["The force constants are from frozen waves at 8 distinct wavevectors, on a superlattice that is at least 7 Å across.", "The electrons are smeared by 0.15 eV, which weakens any anomaly that comes from the Fermi surface.", "On a superlattice under 10 Å across the displacements may be off by 5% or more, since it has few of the long waves on which they rest.", "The sums over the modes are given whether or not the crystal survives to each temperature, and leave out anharmonicity, thermal expansion and the electrons' part.", "The k-points can move a metal's low modes far: in our tests a denser mesh raised one by half in one metal, and made a large imaginary one real in another.", "An instability that the Fermi surface causes between the calculated wavevectors could be missed, as could a weak one to a uniform strain.", "The Debye temperature is that of a Debye spectrum with the same mean frequency, and can lie far from the usual one, which rests on the sound waves.", "The dispersion's lines are in the reciprocal axes of the conventional cell, and run from Γ up to the wave that doubles the primitive cell. A point with * is interpolated, which is least sure for the lowest branches, and can make a real mode imaginary. On a superlattice under 10 Å across, a low mode with * can be off by half or more, as one was in our test of HfVGe.", "Wavevectors q are in the reciprocal axes of the conventional cell."], "caution": "Some of these results are doubtful; see the notes after them.", "structure": {"cell": {"a": 4.365, "b": 3.616, "c": 8.351, "beta": 97.73}, "sites": [["Ca", "1a", 0, 0, 0], ["Ca", "1b", 0.2301, 0.5, 0.4541], ["As", "1a", 0.4483, 0, 0.7438], ["As", "1a", 0.6808, 0, 0.3155], ["P", "1b", 0.5426, 0.5, 0.1294], ["P", "1b", 0.7865, 0.5, 0.7059]], "relaxed_in": "r²SCAN", "starting_structure": "a calculated one from the Alexandria database"}, "values": {"has_imaginary_modes": false, "highest_frequency_cm-1": 368, "optical_frequencies_at_gamma_cm-1": [89, 94, 110, 119, 129, 165, 184, 204, 216, 219, 255, 290, 298, 334, 358], "frequencies_at_zone_boundary_cm-1": {"q = (0, 0, 1/2)": [48, 58, 60, 68, 79, 84, 132, 135, 165, 187, 193, 214, 245, 257, 290, 298, 336, 358], "q = (1/2, 0, 1/2)": [60, 73, 96, 102, 106, 125, 134, 155, 167, 180, 196, 208, 225, 238, 288, 309, 333, 367], "q = (1/2, 0, 0)": [61, 73, 86, 102, 111, 131, 132, 148, 155, 184, 198, 211, 232, 241, 287, 309, 334, 368], "q = (0, 1/2, 1/2)": [99, 104, 121, 128, 139, 140, 159, 173, 181, 191, 191, 216, 219, 231, 282, 308, 312, 328], "q = (1/2, 1/2, 0)": [103, 109, 115, 122, 129, 136, 152, 167, 173, 183, 186, 213, 229, 237, 281, 291, 311, 318], "q = (1/2, 1/2, 1/2)": [103, 106, 115, 122, 128, 140, 152, 164, 171, 184, 189, 218, 229, 237, 283, 288, 310, 318], "q = (0, 1/2, 0)": [104, 110, 117, 128, 137, 144, 161, 174, 180, 189, 195, 206, 223, 230, 280, 309, 313, 327]}, "dispersion_cm-1": {"(ζ, 0, 0)": {"ζ = 0": [0, 0, 0, 89, 94, 110, 119, 129, 165, 184, 204, 216, 219, 255, 290, 298, 334, 358], "ζ = 1/8*": [22, 30, 45, 87, 97, 103, 130, 136, 163, 181, 202, 211, 224, 255, 289, 300, 334, 360], "ζ = 1/4*": [47, 58, 70, 89, 102, 105, 133, 160, 160, 172, 195, 209, 229, 253, 288, 304, 334, 363], "ζ = 3/8*": [63, 69, 78, 95, 108, 126, 133, 154, 156, 182, 194, 209, 231, 246, 288, 308, 334, 366], "ζ = 1/2": [61, 73, 86, 102, 111, 131, 132, 148, 155, 184, 198, 211, 232, 241, 287, 309, 334, 368]}, "(0, ζ, 0)": {"ζ = 0": [0, 0, 0, 89, 94, 110, 119, 129, 165, 184, 204, 216, 219, 255, 290, 298, 334, 358], "ζ = 1/8*": [28, 33, 67, 90, 105, 109, 125, 146, 172, 185, 202, 213, 217, 249, 293, 303, 327, 352], "ζ = 1/4*": [60, 68, 86, 114, 120, 127, 141, 173, 176, 194, 201, 203, 214, 233, 300, 311, 313, 336], "ζ = 3/8*": [89, 94, 106, 125, 131, 145, 161, 172, 184, 188, 199, 210, 220, 222, 288, 311, 315, 325], "ζ = 1/2": [104, 110, 117, 128, 137, 144, 161, 174, 180, 189, 195, 206, 223, 230, 280, 309, 313, 327]}, "(0, 0, ζ)": {"ζ = 0": [0, 0, 0, 89, 94, 110, 119, 129, 165, 184, 204, 216, 219, 255, 290, 298, 334, 358], "ζ = 1/8*": [13, 17, 25, 86, 92, 107, 121, 130, 165, 184, 201, 215, 226, 255, 290, 298, 335, 358], "ζ = 1/4*": [27, 33, 47, 78, 85, 102, 126, 132, 165, 185, 197, 214, 235, 256, 290, 298, 335, 358], "ζ = 3/8*": [39, 48, 64, 70, 76, 94, 130, 134, 165, 186, 194, 214, 242, 257, 290, 298, 336, 358], "ζ = 1/2": [48, 58, 60, 68, 79, 84, 132, 135, 165, 187, 193, 214, 245, 257, 290, 298, 336, 358]}}, "density_of_states": {"bin_width_cm-1": 20, "percent_of_modes": [0, 0, 2, 5, 8, 9, 9, 6, 10, 10, 7, 8, 2, 0, 6, 9, 4, 2, 1]}, "mean_frequency_cm-1": 188, "mean_frequency_by_element_cm-1": {"Ca": 174, "As": 150, "P": 241}, "debye_temperature_of_the_mean_frequency_K": 361, "widest_gap_cm-1": 23, "branch_groups": [{"branches": 14, "range_cm-1": [0, 257], "kinetic_energy_percent": {"Ca": 42, "As": 36, "P": 21}}, {"branches": 4, "range_cm-1": [280, 368], "kinetic_energy_percent": {"P": 76, "As": 23}}], "zero_point_energy_meV_per_atom": 35.0, "vibrational_free_energy_meV_per_atom": {"50 K": 35, "100 K": 31, "200 K": 15, "298 K": -13, "600 K": -139, "1000 K": -365}, "vibrational_entropy_J_per_K_mol_atoms": {"50 K": 2.7, "100 K": 9.7, "200 K": 22.2, "298 K": 31.0, "600 K": 47.7, "1000 K": 60.3}, "isochoric_heat_capacity_J_per_K_mol_atoms": {"50 K": 6.0, "100 K": 14.4, "200 K": 21.1, "298 K": 23.1, "600 K": 24.4, "1000 K": 24.8}, "isochoric_specific_heat_at_298_K_J_per_g_K": 0.474, "mean_on_site_force_constant_N_per_m": {"Ca": 77, "As": 127, "P": 119}, "rms_displacement_along_one_axis_at_298_K_Å": {"Ca": 0.099, "As": 0.096, "P": 0.099}, "rms_displacement_along_one_axis_at_0_K_Å": {"Ca": 0.052, "As": 0.044, "P": 0.053}, "rms_displacement_by_axis_at_298_K_Å": {"Ca": {"a": 0.101, "b": 0.091, "c": 0.104}, "As": {"a": 0.097, "b": 0.086, "c": 0.104}, "P": {"a": 0.099, "b": 0.086, "c": 0.11}}}, "ground_state": {"method": "r²SCAN", "program": "dft", "energy_above_hull_meV_per_atom": 83, "magnetic_order": "none"}, "notes_on_the_results": {"notes": ["The zone's boundary is listed only where a wave doubles the cell. The softest mode there has 54% of its kinetic energy on As, 26% on Ca and 20% on P, and moves the atoms mostly along a.", "It's calculated as a metal, without LO–TO splitting, so if the real crystal has a gap, the top of each band of modes may be too low.", "The remaining notes are on the crystal's structure and ground state.", "The ground state's bands, in r²SCAN, touch or overlap only slightly, and that functional can close a real gap."]}, "run_times": {"this_property": ["r²SCAN single point (6 atoms, 768 k-points): 1.7 min on 4 vCPUs (Intel Xeon).", "r²SCAN single point, 96 runs: from 14 s (6 atoms, 768 k-points) to 84 s (12 atoms, 384 k-points) on 16 vCPUs, summing to 59 min.", "phonopy, phonon spectrum and thermal properties from given force constants (6 atoms): 2 s on 4 vCPUs (AMD EPYC).", "phonopy, phonon density of states from given force constants (6 atoms): 2 s on 4 vCPUs (AMD EPYC).", "phonopy, phonon dispersion from given force constants (6 atoms): 2 s on 4 vCPUs (AMD EPYC).", "Together these used 16 vCPU-hours."]}}